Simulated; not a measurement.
{"formula": "Sr2Zn4AlGe3", "space_group": "P-4m2", "property": "plasma frequency and Fermi velocity", "method": {"name": "r²SCAN", "program": "The DFT code and BoltzTraP2 26.3.1", "known_error": "In our tests on 28 metals, its plasma frequencies missed the measured ones by 13% in the median and were mostly too high, most of all in the magnets Fe and FeSn, at 1.7 and 2.6 times the measured."}, "notes": ["BoltzTraP2 interpolated the bands from 654 irreducible k-points. The sums over the Fermi surface are at 300 K, without spin–orbit coupling. The plasma frequency is Drude's, unscreened. All electrons are taken to have one mean free path λ, which isn't calculated. Correlations that make electrons heavier are left out."], "structure": {"cell": {"a": 4.3, "c": 10.869}, "sites": [["Sr", "2g", 0, 0.5, 0.2444], ["Zn", "1a", 0, 0, 0], ["Zn", "1b", 0.5, 0.5, 0], ["Zn", "2g", 0, 0.5, 0.6367], ["Al", "1c", 0.5, 0.5, 0.5], ["Ge", "1d", 0, 0, 0.5], ["Ge", "2g", 0, 0.5, 0.8667]], "relaxed_in": "r²SCAN", "starting_structure": "a calculated one from the Alexandria database"}, "values": {"plasma_frequency_eV": 4.15, "rms_fermi_velocity_1e5_m_per_s": 8.1, "resistivity_times_mean_free_path_1e-16_ohm_m2": 26.7, "lowest_plasma_frequency_eV": 1.29, "highest_plasma_frequency_eV": 5.0, "resistivity_times_mean_free_path_along_best_axis_1e-16_ohm_m2": 18.8, "resistivity_times_mean_free_path_along_worst_axis_1e-16_ohm_m2": 163}, "ground_state": {"method": "r²SCAN", "program": "dft", "energy_above_hull_meV_per_atom": 23, "magnetic_order": "none"}, "notes_on_the_results": {"notes": ["The plasma frequency is 5.00 eV in the ab plane and 1.29 along c, with a root mean square of 4.15. On their own k-mesh, these sums have 0.20 states per eV and atom at the Fermi level.", "The resistivity times λ is 18.8 × 10⁻¹⁶ Ω m² in the ab plane and 163 along c, with a harmonic mean of 26.7."]}, "run_times": {"this_property": ["r²SCAN single point with band energies (10 atoms, 256 k-points, bands at 50 k-points): 30 s on 4 vCPUs (AMD EPYC).", "r²SCAN single point with band energies, 6 runs (10 atoms, 256 k-points): from 14 s (bands at 105 k-points) to 24 s (bands at 320 k-points) on 16 vCPUs (AMD EPYC), summing to 2.0 min.", "BoltzTraP2, band interpolation and Boltzmann transport, 4 runs (10 atoms, 4 bands): from 5 s (105 irreducible k-points) to 8 s (654 irreducible k-points) on 4 vCPUs (AMD EPYC), summing to 28 s.", "Together these used 36 vCPU-minutes."]}}